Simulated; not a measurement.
{"formula": "SrMgSn2", "space_group": "P4/mmm", "property": "orbital make-up of the electronic states", "method": {"name": "r²SCAN, with Löwdin's projections of the states", "program": "our DFT code", "known_error": "In our tests on 61 crystals, our DFT code and VASP agreed within 0.05 eV on a centre and 1 point on a share nine times in ten, but another choice of orbitals often changes a share by 10 to 60% of itself, and typically moves a centre by 0.1 eV, or by 0.3 for an early metal's d and 0.7 for a metal's p."}, "notes": ["Our DFT code projects the states on free atoms' orbitals, made orthogonal by Löwdin's method, and our own script averages over energy, so counts and shares are approximate.", "A shell's centre is the mean energy of the middle 80% of its filled states, over all its element's atoms, and its marks are the means around their 10% and 90% points. Its count includes its share of the bonds, so a formally empty shell has one too.", "Energies are from the Fermi level, and states are counted down to −17 eV. A shell may have gaps between its marks, so its centre is a mean and needn't be a level. Weight in a distant band can pull a mark far out, and the centre too.", "Densities of states are of both spins, and are converged to about 5%, except beside narrow peaks and in dips. Those at the Fermi level are averaged over about 0.1 eV, so beside a steep edge they take in its tail.", "The rest of the states lies in shells that aren't named, such as most elements' outer s, or in no orbital, as between the atoms. Most metals' empty p shells aren't projected on, so their neighbours' counts and shares take in part of that weight.", "The empty d shell of Sr is projected on for the shares, and not for the counts.", "The d shell of Sr is wide enough to take in part of the neighbours' states, so its weight at the Fermi level can be too high.", "These states are calculated without spin–orbit coupling, which would split Sn 5p."], "structure": {"cell": {"a": 4.883, "c": 4.626}, "sites": [["Sr", "1a", 0, 0, 0], ["Mg", "1c", 0.5, 0.5, 0], ["Sn", "2e", 0, 0.5, 0.5]], "relaxed_in": "r²SCAN", "starting_structure": "a calculated one from the Alexandria database"}, "values": {"filled_shells": {"Sn 5s": {"electrons_per_atom": 1.7, "centre_eV": -7.01, "lower_mark_eV": -8.7, "upper_mark_eV": -3.2}, "Sn 5p": {"electrons_per_atom": 3.3, "centre_eV": -2.1, "lower_mark_eV": -5.0, "upper_mark_eV": -0.6}}, "states_at_the_fermi_level_per_eV_per_atom": 0.38, "mean_states_per_eV_per_atom_in_ranges_from_the_fermi_level": {"−1.5 to 0 eV": 0.49, "−0.3 to 0 eV": 0.39, "0 to 0.3 eV": 0.36, "0 to 1.5 eV": 0.42}, "shares_at_the_fermi_level_percent": {"Sn 5p": 55, "Sr 4d": 25, "Sn 5s": 6, "the rest": 13}, "states_at_the_fermi_level_per_eV_per_atom_of_its_element": {"Sr 4d": 0.38, "Sn 5s": 0.045, "Sn 5p": 0.42}}, "ground_state": {"method": "r²SCAN", "program": "our DFT code", "energy_above_hull_meV_per_atom": 166, "magnetic_order": "none"}, "notes_on_the_results": {"notes": ["Within 1.5 eV of the Fermi level the density of states, per eV and atom and averaged over about 0.1 eV, is highest (0.65) at the lower end of that range. Within 1.5 eV of the Fermi level it is lowest (0.35) at +0.15 eV."]}, "run_times": {"this_property": ["Our DFT code, r²SCAN single point with density of states, 2 runs (4 atoms, 392 k-points, 14×14×14 k-mesh for the density of states): 14 to 29 s each on 4 vCPUs.", "Of these, the runs added for the analysis of the shells (methods run: r²SCAN) used 56 vCPU-seconds.", "Of these, the runs added for the analysis of the Fermi level (methods run: r²SCAN) used 1.9 vCPU-minutes.", "A calculation may also rest on runs that weren't added for it."]}}